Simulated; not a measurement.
{"formula": "U2Co3Al", "space_group": "P6_3/mmc", "property": "relaxed structure and formation energy", "method": {"name": "r²SCAN", "program": "dft", "known_error": "On compounds of Pa to Cm in our tests, with or without rVV10, it missed over 50 measured formation enthalpies by 0.07 to 0.08 eV per atom and 147 volumes by 2.2% on average."}, "notes": ["A learned potential took the relaxation's first steps, and DFT finished it. No distortion of lower symmetry was looked for, except any that an order of spins or orbitals brings, so the crystal may be unstable against one.", "The values with spin–orbit coupling rest on a further run, with no atom moved and the spins started along c. All the others leave it out. With Pa to Cm we haven't tested the coupling's effect on the formation energy, which can differ much between functionals.", "The hull is built from a list of measured and predicted phases of these elements, in the same method. Most of those were relaxed by a learned potential and then loosely by DFT, which in a few left the potential's cell as it was.", "In our tests the cohesive energies of 22 transition metals missed by 0.4 eV per atom on average, and a compound carries its elements' errors in proportion.", "In our tests the cohesive energies of Th to Cm missed by up to 1 eV per atom.", "The states at the Fermi level are averaged over about 0.1 eV.", "Our list of phases has no other structure of this formula, so none was compared.", "r²SCAN puts the magnetic metals Cr, Fe and Co too low in energy beside many of their compounds, so one that has been made can seem unstable, most of all where that element is among its competing phases. In our tests, the formation energies of CoSb, Co₂P, Zr₂Co, HfCo₂, FeGe, FeSi and Cr₃Si lay about 0.1 to 0.2 eV per atom above measured ones, but those of Pt's alloys with Cr or Fe (CrPt₃, FePt, FePt₃ and Fe₃Pt) lay about as far below.", "A partly filled 5f shell has several states in r²SCAN, and a calculation can end in one that is up to 0.1 eV per atom above the lowest, with another gap and another ranking of the magnetic orders. In our tests, r²SCAN's volumes for metals with moments on uranium ran from 4% too small to 7% too large.", "The moments on uranium are the spins alone, without the orbital moment, which opposes the spin and is usually as large or larger. The real moments on uranium, and their order, may be quite different, and in many such metals they vanish.", "Uranium has no stable isotope, so this crystal is radioactive.", "DFT can miss strong correlation in the 5f bands of uranium, so the real states at the Fermi level may be quite different.", "r²SCAN can give a metal moments that are too large, or that the real one lacks, and can choose the wrong order."], "values": {"formation_energy_eV_per_atom": -0.214, "energy_above_hull_meV_per_atom": 51, "cohesive_energy_eV_per_atom": 5.0, "band_gap_eV": 0.0, "states_at_fermi_level_per_eV_per_atom": 1.01, "unenhanced_sommerfeld_coefficient_mJ_per_K2_per_mol_of_atoms": 2.39, "density_g_per_cm3": 12.91, "volume_Å3_per_atom": 14.58, "magnetic_order": "antiferromagnetic", "kind_of_order_is_decided_in_this_method": true, "net_moment_μB_per_formula_unit": 0.0, "formation_energy_with_spin_orbit_eV_per_atom": -0.255, "band_gap_with_spin_orbit_eV": 0.0, "states_at_fermi_level_with_spin_orbit_per_eV_per_atom": 1.06, "dimensions_of_bonding": 3, "is_polar": false, "nearest_neighbours_Å": {"Co–Al": 2.43, "U–U": 2.64}, "neighbours": {"U": "4 U (1 at 2.64 and 3 at 3.20 Å), 9 Co (3 at 2.81 and 6 at 2.92 Å) and 3 Al at 3.05 Å", "Co": "2 Al at 2.43 Å, 4 Co (2 at 2.52 and 2 at 2.68 Å) and 6 U (2 at 2.81 and 4 at 2.92 Å) [icosahedron]", "Al": "6 Co at 2.43 Å and 6 U at 3.05 Å [icosahedron]"}, "shortest_distances_of_other_pairs_Å": {"Al–Al": 3.73}, "lowest_mixture_of_other_formulas": [{"formula": "UCo", "space_group": "I2_13", "share_of_atoms": 0.667, "formation_energy_eV_per_atom": -0.128, "structure_is_from": "the Materials Project"}, {"formula": "CoAl", "space_group": "Pm-3m", "share_of_atoms": 0.333, "formation_energy_eV_per_atom": -0.537, "structure_is_from": "the Materials Project"}], "energy_above_that_mixture_meV_per_atom": 51}, "measured": ["Measured: density 12.97 g/cm³ (MgZn2 type, X-ray density)."], "structure": {"cell": {"a": 5.203, "c": 7.462}, "sites": [["U", "4f", "1/3", "2/3", 0.073], ["Co", "6h", 0.828, 0.656, 0.25], ["Al", "2a", 0, 0, 0]], "relaxed_in": "r²SCAN", "before_relaxation": {"source": "a calculated one from the Materials Project", "space_group": "P6_3/mmc", "cell": {"a": 5.151, "c": 7.632}, "sites": [["U", "4f", "1/3", "2/3", 0.0699], ["Co", "6h", 0.8298, 0.6596, 0.25], ["Al", "2a", 0, 0, 0]]}}, "notes_on_the_results": {"notes": ["The formation energy is relative to α-U, ferromagnetic fcc Co (lower in r²SCAN than its usual form) and fcc Al.", "The relaxed crystal is itself among the listed phases, one from the Materials Project, and the Materials Project or the COD lists a sample in its space group."]}, "run_times": {"relaxation_and_ground_state": ["r²SCAN single point, 6 runs (12 atoms): from 36 s (384 k-points, light settings) to 3.4 min (384 k-points, spin-polarised, light settings) on 4 vCPUs (AMD EPYC), summing to 13 min.", "r²SCAN single point, 10 runs (spin-polarised): from 43 s (12 atoms, 384 k-points, light settings) to 4.4 min (24 atoms, 350 k-points) on 16 vCPUs (AMD EPYC), summing to 18 min.", "r²SCAN relaxation, 5 runs (spin-polarised): from 89 s (12 atoms, 245 k-points, 2 steps) to 7.3 min (24 atoms, 350 k-points, 3 steps) on 16 vCPUs (AMD EPYC), summing to 23 min.", "r²SCAN single point with band energies (24 atoms, 350 k-points, bands at 137 k-points, spin-polarised): 8.3 min on 16 vCPUs (AMD EPYC).", "r²SCAN single point with density of states (24 atoms, 64 k-points, 512-point k-mesh for the density of states, spin-polarised): 3.0 min on 16 vCPUs (AMD EPYC).", "r²SCAN+SOC single point with density of states (24 atoms, 64 k-points, 512-point k-mesh for the density of states): 44 min on 16 vCPUs (AMD EPYC).", "Together these used 26 vCPU-hours."]}}